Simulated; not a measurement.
{"formula": "VCoNiRh", "space_group": "Pmmm", "property": "surface energy and work function", "of": {"face": "(0 1 0)", "terminations": ["VCo, with NiRh at 1.82 Å beneath it as cut", "NiRh, with VCo at 1.82 Å beneath it as cut"]}, "method": {"name": "r²SCAN on a slab", "program": "dft", "known_error": "In our r²SCAN tests on four faces of Fe and Ni, work functions were 0.25 to 1.0 eV too low, and Fe's mean surface energy matched measurement; other magnets' are untested."}, "notes": ["The slab was started in the crystal's magnetic order, and no other was tried at the face.", "The surface stress is rough: in our test on one face of a metal, it went from 0.8 to 1.9 N/m with the mesh and the thickness.", "The moments are sizes, for each element's outermost atoms, however deep those lie. Each is within a sphere whose radius is about 0.4 of its atom's shortest bond, so a change in that bond at the face changes the value by that alone.", "The cut breaks 15.2 Co–Ni (2.55 Å), 15.2 Co–Rh (2.58 Å), 15.2 V–Ni (2.58 Å) and 15.2 V–Rh (2.55 Å) bonds per nm², for the two new faces together.", "The slab's two sides differ, so its energy and stress are their means, and any pair of numbers is in the order of the terminations.", "The slab is bare and stoichiometric. A learned potential (PET-OMat) chose its cut and starting positions, from which r²SCAN relaxed it, with its middle held. A reconstruction may have been missed, and no other thickness was tried.", "The remaining notes are on the crystal's structure and ground state.", "r²SCAN puts the magnetic metals Cr, Fe and Co too low in energy beside many of their compounds, so one that has been made can seem unstable, most of all where that element is among its competing phases.", "r²SCAN can give a metal moments that are too large, or that the real one lacks, and can choose the wrong order."], "values": {"mean_surface_energy_J_per_m2": 2.7, "work_function_eV": [4.57, 4.51], "mean_tensile_surface_stress_averaged_over_directions_N_per_m": 0.9, "outer_atoms_move_out_from_slab_middle_A": [{"V": 0.05, "Co": -0.06}, {"Ni": -0.15, "Rh": -0.07}], "moment_within_spheres_of_topmost_atoms_μB": [{"V": 2.0, "Co": 1.88, "Ni": 0.38, "Rh": 0.33}, {"V": 0.57, "Co": 1.75, "Ni": 0.29, "Rh": 0.26}], "their_moment_within_spheres_in_the_crystal_μB": [{"V": 1.03, "Co": 1.56, "Ni": 0.31, "Rh": 0.31}, {"V": 1.03, "Co": 1.56, "Ni": 0.31, "Rh": 0.31}]}, "structure": {"cell": {"a": 3.582, "b": 3.634, "c": 3.665}, "sites": [["V", "1a", 0, 0, 0], ["Co", "1d", 0.5, 0, 0.5], ["Ni", "1g", 0, 0.5, 0.5], ["Rh", "1f", 0.5, 0.5, 0]], "relaxed_in": "r²SCAN", "starting_structure": "a calculated one from the Alexandria database", "slab": {"atoms": 12, "thickness_A": 10.9, "surface_cell": {"a": 3.58, "b": 3.67, "gamma": 90.0}}}, "ground_state": {"method": "r²SCAN", "program": "dft", "energy_above_hull_meV_per_atom": 13, "magnetic_order": "ferrimagnetic"}, "run_times": {"this_property": ["The learned potential PET-OMat, first guess at the structure, which DFT may not use (4 atoms): 11 s on 4 vCPUs (AMD EPYC).", "The learned potential PET-OMat, screening and relaxations of candidate slabs, 3 runs (at most 96 atoms): from 17 s (1 face) to 60 s (12 faces) on 16 vCPUs, summing to 1.8 min.", "r²SCAN relaxation in a fixed cell, 3 runs (spin-polarised, cell with vacuum, 5 steps): from 66 s (12 atoms, 110 k-points) to 1.7 min (20 atoms, 64 k-points) on 16 vCPUs (Intel Xeon), summing to 4.0 min.", "r²SCAN single point, 6 runs (spin-polarised): from 19 s (4 atoms, 4,320 k-points) to 2.0 min (20 atoms, 121 k-points, cell with vacuum) on 16 vCPUs (Intel Xeon), summing to 6.0 min.", "Together these used 3.1 vCPU-hours.", "These runs were for 3 cuts of its faces together."]}}